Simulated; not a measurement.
{"formula": "Zr4CoAu", "space_group": "P4/mmm", "property": "Mössbauer parameters", "of": {"nucleus": "197Au"}, "method": {"name": "r²SCAN", "program": "dft", "known_error": "Those of linear gold(I) were 11 to 38% too small, and those of square-planar gold(III) up to 1.9 mm/s off, most of all where the measured one is near zero. These runs use the DFT code's usual PAW data, as the ground state did."}, "notes": ["The hyperfine field rests on the calculated magnetic order, leaves out its orbital and dipolar parts, which can be as large, and isn't given as a value. It has hardly been tested at this nucleus, and may be several times off.", "Spin–orbit coupling is left out, which can move the gradients at and beside Au. In our tests it moved some heavy elements' by next to nothing, and Bi's in Bi₂Se₃ by over half.", "The gradients are those of the magnetic state, whose order, uneven filling of the orbitals or slight distortion can give a site a gradient or an asymmetry that the structure's symmetry forbids.", "The line was fitted to shifts from −1.47 to +2.45 mm/s, so one outside that range may be further off.", "The remaining notes are on the crystal's structure and ground state.", "r²SCAN puts the magnetic metals Cr, Fe and Co too low in energy beside many of their compounds, so one that has been made can seem unstable, most of all where that element is among its competing phases.", "r²SCAN can give a metal moments that are too large, or that the real one lacks, and can choose the wrong order."], "caution": "The crystal's structure or ground state is in some doubt; see the notes after the results.", "structure": {"cell": {"a": 3.235, "c": 11.4}, "sites": [["Zr", "2g", 0, 0, 0.3311], ["Zr", "2h", 0.5, 0.5, 0.142], ["Co", "1a", 0, 0, 0], ["Au", "1d", 0.5, 0.5, 0.5]], "relaxed_in": "r²SCAN", "starting_structure": "a guess, made by putting other elements into a structure that a learned potential had relaxed, and scaling its cell"}, "values": {"sites": {"Au": {"isomer_shift_mm_per_s": null, "quadrupole_splitting_mm_per_s": -1.94, "Vzz_1e21_V_per_m2": -18.3, "asymmetry": 0, "Vzz_axis": "along c", "contact_hyperfine_field_T": null}}}, "ground_state": {"method": "r²SCAN", "program": "dft", "energy_above_hull_meV_per_atom": 31, "magnetic_order": "antiferromagnetic", "kind_of_order_is_decided_in_this_method": false}, "notes_on_the_results": {"notes": ["The parameters are for atoms at rest. Velocities are for the γ ray of 77.3 keV. The splitting has the sign of eQVzz, for the ground level's tabulated quadrupole moment Q of +547 mb (Stone, IAEA, INDC(NDS)-0833, 2021).", "At Au the isomer shift comes out as +5.57 mm/s.", "At Au the calculation gives a contact hyperfine field of zero.", "By Löwdin's projections in the DFT code, Au's d orbitals hold 9.58 electrons, and dxy + dx²−y² − (dxz + dyz)/2 − dz² is +0.01, with z along the axis of Vzz. These counts move charge from anions to cations, so they compare only between sites with like neighbours, and to about 0.03 electron. A positive imbalance makes Vzz more positive, but uneven p orbitals, which aren't counted, often outweigh it.", "The isomer shift is against a source in Pt, from the density at the nucleus by a straight line that is fitted to the measured shifts of 12 sites. It misses those by nearly a fifth of their range, so the shift isn't given as a value.", "The remaining notes are on the crystal's structure and ground state.", "The magnetic order is undecided, since the lowest states are too close to rank with confidence."]}, "run_times": {"this_property": ["r²SCAN single point with electric field gradients (12 atoms, 784 k-points, spin-polarised): 3.3 min on 4 vCPUs (Intel Xeon).", "r²SCAN single point with electric field gradients on a coarser k-mesh as a check (12 atoms, 484 k-points, spin-polarised): 1.9 min on 4 vCPUs (Intel Xeon).", "r²SCAN single point (12 atoms, 484 k-points, spin-polarised): 31 s on 16 vCPUs (Intel Xeon).", "Together these used 29 vCPU-minutes."]}}